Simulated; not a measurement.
{"formula": "NiIrAsO6", "space_group": "P-31c", "property": "electric field gradients and quadrupole couplings", "method": {"name": "r²SCAN+U (U = 2.4 eV on Ni)", "program": "our DFT code", "known_error": "These runs use our DFT code's usual PAW data, as the ground state did."}, "notes": ["The gradients are for atoms at rest. Vzz is the tensor's principal value of largest size. A coupling is the size of eQVzz/h, for the isotope's tabulated quadrupole moment Q (Stone, IAEA, INDC(NDS)-0833, 2021).", "Spin–orbit coupling is left out, which can move the gradients at and beside Ir. In our tests it moved some heavy elements' by next to nothing, and Bi's in Bi₂Se₃ by over half.", "The gradients are those of the magnetic state, whose order, uneven filling of the orbitals or slight distortion can give a site a gradient or an asymmetry that the structure's symmetry forbids. Where it makes a site's atoms differ, the largest is given. An NQR line leaves out the hyperfine field of that order, which would split it.", "The gradient at Ir depends on how its open d shell is filled, which spin–orbit coupling, left out here, can change. In our tests on four salts of Fe with nearly degenerate d orbitals, the splittings were mostly 1.6 to 3 times too large.", "The remaining notes are on the crystal's structure and ground state.", "The magnetic orders were compared without spin–orbit coupling, which is strong on Ir, and can change which is lowest.", "r²SCAN+U can choose the wrong magnetic order, or give one to a crystal that really has none."], "caution": "Some of these results are doubtful; see the notes after them.", "structure": {"cell": {"a": 4.964, "c": 8.649}, "sites": [["Ni", "2b", 0, 0, 0], ["Ir", "2c", "1/3", "2/3", 0.25], ["As", "2d", "2/3", "1/3", 0.25], ["O", "12i", 0.0166, 0.3611, 0.6334]], "relaxed_in": "r²SCAN+U (U = 2.4 eV on Ni)", "starting_structure": "a calculated one from the Alexandria database"}, "values": {"sites": {"Ni": {"Vzz_1e21_V_per_m2": -0.7, "asymmetry": 0.0, "isotope": "61Ni", "quadrupole_coupling_size_MHz": 2.74, "highest_NQR_line_MHz": 1.37}, "Ir": {"Vzz_1e21_V_per_m2": 3.86, "asymmetry": 0.0, "Vzz_axis": "along c", "isotope": "191Ir", "quadrupole_coupling_size_MHz": 76.2, "highest_NQR_line_MHz": 38.1}, "As": {"Vzz_1e21_V_per_m2": 2.75, "asymmetry": 0.0, "isotope": "75As", "quadrupole_coupling_size_MHz": 20.7, "highest_NQR_line_MHz": 10.3}, "O": {"Vzz_1e21_V_per_m2": -10.3, "asymmetry": 0.4, "isotope": "17O", "quadrupole_coupling_size_MHz": 6.39, "highest_NQR_line_MHz": 1.86}}}, "ground_state": {"method": "r²SCAN+U", "program": "our DFT code", "energy_above_hull_meV_per_atom": 77, "magnetic_order": "ferrimagnetic"}, "notes_on_the_results": {"notes": ["By Löwdin's projections in our DFT code, Ir's d orbitals hold 6.80 electrons, and dxy + dx²−y² − (dxz + dyz)/2 − dz² is −0.14, with z along the axis of Vzz. These counts move charge from anions to cations, so they compare only between sites with like neighbours, and to about 0.03 electron. A positive imbalance makes Vzz more positive, but uneven p orbitals, which aren't counted, often outweigh it.", "The gradient at Ir is less sure than the known error says.", "The gradient at Ni is less sure than the known error says. In our repeats of gradients over 0.3 × 10²¹ V/m² that passed our other checks, our DFT code's and VASP's sizes differed by over a quarter at 17 of 48 sites of Ni, against 4% of the sites of most other elements.", "At Ni, As and O, a coarser mesh of k-points may change the gradient by up to a quarter, or by 0.04 × 10²¹ V/m² where it is small.", "The remaining notes are on the crystal's structure and ground state.", "The Ir ions lie on a symmetry axis and, by a rough count from the net moment, may have their d level partly filled, and no run started from a Jahn–Teller distortion that alternates from ion to ion. So r²SCAN+U could have missed a gap that needs such a distortion, or an order of the orbitals or charges.", "The electrons with a U may settle in several states, and this is the lowest that a search found in this cell.", "The crystal comes out as a metal with its U, which suits insulators: a U favours moments, and an order of charges or orbitals that would open a gap can be missed.", "We don't give the band gap with spin–orbit coupling, which is in doubt."]}, "run_times": {"this_property": ["Our DFT code, r²SCAN+U single point with electric field gradients (18 atoms, 1,296 k-points, spin-polarised): 2.8 min on 16 vCPUs (Intel Xeon).", "Our DFT code, r²SCAN+U single point with electric field gradients on a coarser k-mesh as a check (18 atoms, 600 k-points, spin-polarised): 3.0 min on 4 vCPUs (Intel Xeon).", "Our DFT code, r²SCAN+U single point (18 atoms, 600 k-points, spin-polarised): 35 s on 16 vCPUs (AMD EPYC).", "Together these used 66 vCPU-minutes."]}}